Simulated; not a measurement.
{"formula": "Ba2YNbO6", "space_group": "I4/m", "property": "phonon spectrum", "method": {"name": "harmonic phonons by finite displacements in r²SCAN", "program": "The DFT code for the forces and phonopy 4.13 for the interpolation, with our own scripts for the force constants and sums", "known_error": "In our tests of r²SCAN on insulators without moments, the highest optical frequency at Γ, without any longitudinal shift, was typically 1.3% from the measured one (91 crystals) and the entropy at 298 K 1.2% (62), with nine in ten within about 6 and 4%, but one soft polar mode was 30% too low."}, "notes": ["The force constants are from frozen waves at 4 distinct wavevectors, on a superlattice that is at least 11 Å across.", "The LO–TO splitting is from Born charges and ε∞ found by perturbation theory with r²SCAN.", "The sums over the modes are given whether or not the crystal survives to each temperature, and leave out anharmonicity and thermal expansion.", "An instability between the calculated wavevectors could be missed, as could a weak one to a uniform strain.", "The Debye temperature is that of a Debye spectrum with the same mean frequency, and can lie far from the usual one, which rests on the sound waves.", "Wavevectors q are in the reciprocal axes of the conventional cell.", "The remaining notes are on the crystal's structure and ground state.", "In a wide-gap oxide of Ti, V, Nb, Ta, Mo or W, the gap in r²SCAN is typically 0 to 15% below the measured edge of absorption, by our tests."], "caution": "Some of these results are doubtful; see the notes after them.", "structure": {"cell": {"a": 5.964, "c": 8.486}, "sites": [["Ba", "4d", 0, 0.5, 0.25], ["Y", "2a", 0, 0, 0], ["Nb", "2b", 0, 0, 0.5], ["O", "4e", 0, 0, 0.2643], ["O", "8h", 0.2375, 0.2917, 0]], "relaxed_in": "r²SCAN", "starting_structure": "a guess, made by putting other elements into another crystal's structure, and relaxing or resizing it with learned potentials"}, "values": {"has_imaginary_modes": false, "highest_frequency_cm-1": 795, "optical_frequencies_at_gamma_cm-1": [24, 24, 100, 100, 104, 105, 105, 115, 117, 190, 190, 201, 207, 207, 210, 307, 308, 308, 376, 376, 379, 505, 505, 509, 535, 536, 795], "frequencies_at_zone_boundary_cm-1": {"q = (1/2, 1/2, 0)": [58, 75, 79, 81, 81, 99, 113, 118, 127, 138, 195, 204, 205, 211, 212, 217, 220, 241, 329, 334, 349, 350, 416, 425, 492, 496, 500, 542, 694, 776], "q = (0, 0, 1)": [71, 71, 78, 78, 79, 92, 116, 116, 139, 150, 184, 184, 209, 209, 217, 225, 225, 233, 329, 329, 346, 346, 417, 429, 493, 493, 499, 543, 696, 775], "q = (1/2, 0, 1/2)": [74, 75, 81, 81, 82, 85, 125, 134, 143, 148, 153, 180, 206, 217, 220, 226, 249, 252, 308, 314, 347, 353, 406, 411, 512, 514, 530, 531, 728, 772]}, "dispersion_cm-1": {"(ζ, 0, 0)": {"ζ = 0": [0, 0, 0, 24, 24, 100, 100, 104, 105, 115, 117, 133, 190, 198, 201, 207, 210, 282, 307, 308, 376, 376, 379, 387, 505, 509, 535, 536, 692, 795], "ζ = 1/2*": [65, 66, 77, 84, 88, 94, 127, 136, 142, 146, 151, 177, 192, 223, 224, 229, 238, 260, 302, 315, 352, 355, 410, 411, 510, 512, 525, 533, 720, 782], "ζ = 1": [71, 71, 78, 78, 79, 92, 116, 116, 139, 150, 184, 184, 209, 209, 217, 225, 225, 233, 329, 329, 346, 346, 417, 429, 493, 493, 499, 543, 696, 775]}, "(ζ, ζ, 0)": {"ζ = 0": [0, 0, 0, 24, 24, 100, 100, 104, 105, 115, 117, 133, 190, 198, 201, 207, 210, 282, 307, 308, 376, 376, 379, 387, 505, 509, 535, 536, 692, 795], "ζ = 1/4*": [32, 61, 74, 90, 91, 92, 103, 116, 122, 128, 145, 178, 199, 207, 214, 222, 226, 231, 311, 313, 367, 371, 396, 406, 503, 508, 519, 545, 705, 789], "ζ = 1/2": [58, 75, 79, 81, 81, 99, 113, 118, 127, 138, 195, 204, 205, 211, 212, 217, 220, 241, 329, 334, 349, 350, 416, 425, 492, 496, 500, 542, 694, 776]}, "(0, 0, ζ)": {"ζ = 0": [0, 0, 0, 24, 24, 100, 100, 104, 105, 105, 117, 138, 190, 190, 207, 207, 210, 284, 308, 308, 376, 376, 379, 391, 505, 505, 535, 536, 695, 795], "ζ = 1/2*": [55, 55, 86, 86, 86, 92, 113, 113, 121, 121, 129, 175, 198, 198, 219, 221, 223, 223, 312, 312, 366, 366, 399, 408, 499, 499, 520, 540, 702, 781], "ζ = 1": [71, 71, 78, 78, 79, 92, 116, 116, 139, 150, 184, 184, 209, 209, 217, 225, 225, 233, 329, 329, 346, 346, 417, 429, 493, 493, 499, 543, 696, 775]}}, "density_of_states": {"bin_width_cm-1": 40, "percent_of_modes": [0, 10, 13, 12, 8, 12, 5, 5, 7, 3, 6, 0, 8, 5, 0, 0, 0, 3, 0, 3]}, "mean_frequency_cm-1": 279, "mean_frequency_by_element_cm-1": {"Ba": 93, "Y": 205, "Nb": 250, "O": 358}, "debye_temperature_of_the_mean_frequency_K": 536, "widest_gap_cm-1": 147, "branch_groups": [{"branches": 18, "range_cm-1": [0, 284], "kinetic_energy_percent": {"O": 43, "Ba": 33, "Y": 15}}, {"branches": 6, "range_cm-1": [293, 429], "kinetic_energy_percent": {"O": 73, "Nb": 20}}, {"branches": 4, "range_cm-1": [492, 545], "kinetic_energy_percent": {"O": 98}}, {"branches": 1, "range_cm-1": [692, 728], "kinetic_energy_percent": {"O": 93}}, {"branches": 1, "range_cm-1": [767, 795], "kinetic_energy_percent": {"O": 99}}], "zero_point_energy_meV_per_atom": 51.9, "vibrational_free_energy_meV_per_atom": {"50 K": 52, "100 K": 49, "200 K": 35, "298 K": 12, "600 K": -96, "1000 K": -296}, "vibrational_entropy_J_per_K_mol_atoms": {"50 K": 2.5, "100 K": 8.1, "200 K": 18.2, "298 K": 25.9, "600 K": 41.7, "1000 K": 54.0}, "isochoric_heat_capacity_J_per_K_mol_atoms": {"50 K": 5.2, "100 K": 11.2, "200 K": 17.8, "298 K": 20.8, "600 K": 23.7, "1000 K": 24.5}, "isochoric_specific_heat_at_298_K_J_per_g_K": 0.377, "mean_on_site_force_constant_N_per_m": {"Ba": 89, "Y": 254, "Nb": 425, "O": 156}, "rms_displacement_along_one_axis_at_298_K_Å": null, "rms_displacement_along_one_axis_at_0_K_Å": null, "rms_displacement_by_axis_at_298_K_Å": null}, "measured": ["The measured heat capacity is 20.49 J/(K·mol of atoms), at 300 K, by differential scanning calorimetry, for the crystal whose published structure has space group Fm-3m (Solodovnikov et al., Ceramics International, 2026).", "The measured highest Raman-active phonon that isn't an LO mode is about 806 cm⁻¹, by Raman scattering, on a polycrystal, for the crystal whose published structure has space group Fm-3m (Solodovnikov et al., Ceramics International, 2026).", "A measured heat capacity is at constant pressure, and so tends to lie above one at constant volume. It also includes any share of the spins and of the conduction electrons.", "A measured frequency includes anharmonicity, which a harmonic one leaves out, and a mode that the measurement doesn't see can lie higher.", "Measured on Ba2YNbO6 (Fm-3m): heat capacity 204.9 J/(mol K) (polycrystal, 300 K, DSC against a sapphire reference)."], "ground_state": {"method": "r²SCAN", "program": "dft", "energy_above_hull_meV_per_atom": 0, "magnetic_order": "none"}, "notes_on_the_results": {"notes": ["No mode is imaginary at the wavevectors that were calculated. Between them the interpolation dips to 9i cm⁻¹ in a few modes, which is probably its own error.", "The optical frequencies at Γ are without the shift of the longitudinal modes, which takes none above the highest.", "The zone's boundary is listed only where a wave doubles the cell. The softest mode there has 61% of its kinetic energy on O and 39% on Ba. O moves furthest.", "The displacements are unsettled and may be far off, and the sums at 50 to 200 K are less sure than the rest, since they rest on the longest waves, which the interpolation makes too soft.", "The dispersion's lines are in the reciprocal axes of the conventional cell, and run from Γ up to the wave that doubles the primitive cell. A point with * is interpolated, which is least sure for the lowest branches, and can make a real mode imaginary. At ζ = 0 the longitudinal modes have their shift for that direction. Here the interpolation may well make the lowest modes too soft."]}, "run_times": {"this_property": ["r²SCAN single point, 47 runs: from 7 s (10 atoms, 4×4×4 k-mesh) to 20 s (20 atoms, 32 k-points) on 4 vCPUs (AMD EPYC), summing to 12 min.", "r²SCAN DFPT permittivity and Born charges with their ground state (10 atoms, 4×4×4 k-mesh, further k-points of its own for the field's response): 11 s on 16 vCPUs (AMD EPYC).", "phonopy, phonon spectrum and thermal properties from given force constants (10 atoms): 5 s on 4 vCPUs (AMD EPYC).", "phonopy, phonon density of states from given force constants (10 atoms): 3 s on 4 vCPUs (AMD EPYC).", "phonopy, phonon dispersion from given force constants (10 atoms): 1 s on 4 vCPUs (AMD EPYC).", "Together these used 53 vCPU-minutes."]}}